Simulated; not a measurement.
{"formula": "ZnGa2Bi2", "space_group": "P4/mbm", "property": "optical response and colour of a metal", "method": {"name": "r²SCAN", "program": "dft", "known_error": "In our tests on 21 metals, its reflectance near 633 nm missed the measured one by 4 percentage points in the median, but by 19 to 28 in copper, TiN and AuAl₂, and in an earlier test by 38 in VN."}, "notes": ["The spectrum is that of independent particles, without local fields or spin–orbit coupling. The free electrons' damping isn't calculated, but taken as 0.1 eV. The transitions between bands are smeared by 0.1 eV, and their lifetimes, which would smooth peaks and dips, are left out.", "A reflectance is a flat surface's at normal incidence, and the colour is that of its mirror reflection in daylight. They and ε are means over polarisations. The film is free-standing and has that mean ε, and the sunlight is AM1.5G. The sphere is far smaller than the wavelength, and a value for a range is a mean over photon energy.", "The lowest plasmon is taken as the first energy at which ε₁ rises through zero with an ε₂ under 2, or under 5 if that zero is sharp. The strongest peak of energy loss can lie far higher. Over 8 eV ε₁ often grazes zero, so the plasmon can be many eV wide, and another zero could have counted. Its energy hasn't been tested against measurement."], "caution": "The crystal's structure or ground state is in some doubt; see the notes after the results.", "structure": {"cell": {"a": 6.58, "c": 5.682}, "sites": [["Zn", "2a", 0, 0, 0], ["Ga", "4g", 0.1368, 0.6368, 0], ["Bi", "4h", 0.2291, 0.7291, 0.5]], "relaxed_in": "r²SCAN", "starting_structure": "a calculated one from the Alexandria database"}, "values": {"unscreened_plasma_energy_of_free_electrons_eV": 7.24, "polarisation_of_plasmon_and_onset": "none, as they are those of the mean ε", "lowest_plasmon_eV": 13.7, "interband_onset_eV": null, "reflectance_percent": {"450 nm": 82, "550 nm": 85, "633 nm": 86, "650 nm": 86}, "permittivity_at_633_nm": {"ε1": -33, "ε2": 17}, "interband_ε2": {"0.5 eV": 156, "0.75 eV": 94, "1 eV": 62, "1.25 eV": 41, "1.5 eV": 32, "2 eV": 15, "3 eV": 5.8, "5 eV": 4.5}, "plasmonic_quality_−ε1/ε2_at_633_nm": 2.0, "colour_CIELAB": {"L*": 94, "a*": 0, "b*": 2, "C*": 2}, "sunlight_absorbed_by_an_opaque_piece_percent": 15, "daylight_through_a_10_nm_film_percent": 19, "width_of_hyperbolic_range_eV": 0.0, "absorption_of_a_small_sphere_in_water_um2_per_um3": {"400 to 700 nm": 7.9, "700 to 1350 nm": 1.5}, "mean_interband_ε2_from_800_to_2500_nm": 69}, "ground_state": {"method": "r²SCAN", "program": "dft", "energy_above_hull_meV_per_atom": 177, "magnetic_order": "none"}, "notes_on_the_results": {"notes": ["With the transitions between bands, the lowest plasmon lies at 13.70 eV, where the mean ε₁ rises through zero and ε₂, with the free electrons' part, is 0.43.", "Up to 8 eV, the mean ε₂ of the transitions between bands has a local peak of 7.4 at 4.2 eV. It is already over 1 at 0.3 eV, the lowest energy that is looked at, so no onset is given. A clear window, in which it stays under 1 just above the plasmon, is looked for only where the plasmon lies under 5 eV.", "The absorption of a small sphere of it in water has no strong, clear peak between 0.5 and 5 eV, but rises to 86 μm² per μm³ by 5 eV. The sphere's plasmon needs ε₁ near −3.5 and a small ε₂.", "The remaining notes are on the crystal's structure and ground state.", "The crystal's relaxation moved far from the starting structure."]}, "run_times": {"this_property": ["r²SCAN single point with independent-particle optics (10 atoms, 250 k-points, 139 bands, k·p interpolation between the k-points): 3.2 min on 4 vCPUs (Intel Xeon)."]}}